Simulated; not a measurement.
{"formula": "V2IrB2", "space_group": "Pnnm", "property": "electric field gradients and quadrupole couplings", "method": {"name": "r²SCAN", "program": "dft", "known_error": "These runs use's own PAW data, which differ from the ground state's."}, "notes": ["The gradients are for atoms at rest. Vzz is the tensor's principal value of largest size. A coupling is the size of eQVzz/h, for the isotope's tabulated quadrupole moment Q (Stone, IAEA, INDC(NDS)-0833, 2021). A site's number counts its element's sites in the structure's order.", "Spin–orbit coupling is left out, which can move the gradients at and beside Ir. In our tests it moved some heavy elements' by next to nothing, and Bi's in Bi₂Se₃ by over half."], "caution": "Some of these results are doubtful; see the notes after them.", "values": {"sites": {"V1": {"Vzz_1e21_V_per_m2": 0.65, "asymmetry": 0.38, "isotope": "51V", "quadrupole_coupling_size_MHz": 0.818, "highest_NQR_line_MHz": 0.173}, "V2": {"Vzz_1e21_V_per_m2": 0.62, "asymmetry": 0.89, "isotope": "51V", "quadrupole_coupling_size_MHz": 0.782, "highest_NQR_line_MHz": 0.153}, "Ir": {"Vzz_1e21_V_per_m2": 19.4, "asymmetry": 0.09, "Vzz_axis": "along c", "isotope": "191Ir", "quadrupole_coupling_size_MHz": 382, "highest_NQR_line_MHz": 191}, "B1": {"Vzz_1e21_V_per_m2": -0.16, "asymmetry": 0.33, "isotope": "11B", "quadrupole_coupling_size_MHz": 0.16, "highest_NQR_line_MHz": 0.081}, "B2": {"Vzz_1e21_V_per_m2": -0.13, "asymmetry": 0.35, "isotope": "11B", "quadrupole_coupling_size_MHz": 0.132, "highest_NQR_line_MHz": 0.067}}}, "structure": {"cell": {"a": 7.134, "b": 9.226, "c": 3.074}, "sites": [["V", "4g", 0.0737, 0.1397, 0], ["V", "4g", 0.3153, 0.8677, 0], ["Ir", "4g", 0.1274, 0.6043, 0], ["B", "4g", 0.3755, 0.2678, 0], ["B", "4g", 0.3854, 0.4604, 0]], "relaxed_in": "r²SCAN", "starting_structure": "a calculated one from the Materials Project"}, "ground_state": {"method": "r²SCAN", "program": "dft", "energy_above_hull_meV_per_atom": 50, "magnetic_order": "none"}, "notes_on_the_results": {"notes": ["By Löwdin's projections in the DFT code, Ir's d orbitals hold 7.80 electrons, and dxy + dx²−y² − (dxz + dyz)/2 − dz² is −0.08, with z along the axis of Vzz. These counts move charge from anions to cations, so they compare only between sites with like neighbours, and to about 0.03 electron. A positive imbalance makes Vzz more positive, but uneven p orbitals, which aren't counted, often outweigh it.", "The gradient at Ir is less sure than the known error says.", "At V1, V2, B1 and B2, a coarser mesh of k-points may change the gradient by up to a quarter, or by 0.04 × 10²¹ V/m² where it is small.", "Where the asymmetry is near 1, Vzz's sign and axis say little."]}, "run_times": {"this_property": ["r²SCAN single point with electric field gradients (20 atoms, 900 k-points): 86 s on 4 vCPUs (Intel Xeon).", "r²SCAN single point with electric field gradients on a coarser k-mesh as a check (20 atoms, 440 k-points): 43 s on 4 vCPUs (Intel Xeon).", "r²SCAN single point (20 atoms, 440 k-points): 28 s on 16 vCPUs (AMD EPYC).", "Together these used 16 vCPU-minutes."]}}